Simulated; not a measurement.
{"formula": "K3ZnNi2F9", "space_group": "P4/mmm", "property": "altermagnetism and spin splitting", "method": {"name": "r²SCAN+U (U = 2.4 eV on Ni)", "program": "dft", "known_error": "Its classing of a given order agreed with a second analysis for all 137 antiferromagnets in our tests, so it is as sure as the calculated order and structure."}, "notes": ["In the calculated order, spins are opposed in all of the Ni–Ni pairs at 4.02 Å and in none at 5.69 Å. The real crystal's pattern can be another.", "The remaining notes are on the crystal's structure and ground state.", "In our tests on five chlorides and bromides, the gap in r²SCAN with a U was up to 1.5 eV too narrow. We have tested no fluoride, whose gap may be several eV too narrow.", "r²SCAN+U can choose the wrong magnetic order, or give one to a crystal that really has none."], "values": {"is_altermagnet": false, "largest_spin_moment_within_a_sphere_μB": 1.74}, "structure": {"cell": {"a": 4.024, "c": 12.082}, "sites": [["K", "1a", 0, 0, 0], ["K", "2g", 0, 0, 0.3315], ["Zn", "1d", 0.5, 0.5, 0.5], ["Ni", "2h", 0.5, 0.5, 0.1661], ["F", "1c", 0.5, 0.5, 0], ["F", "2e", 0, 0.5, 0.5], ["F", "2h", 0.5, 0.5, 0.3317], ["F", "4i", 0, 0.5, 0.1661]], "relaxed_in": "r²SCAN+U (U = 2.4 eV on Ni)", "starting_structure": "a calculated one, made by putting other elements into a structure from the Materials Project or the Crystallography Open Database and relaxing it with the learned potential PET-OMat"}, "ground_state": {"method": "r²SCAN+U", "program": "dft", "energy_above_hull_meV_per_atom": 1, "magnetic_order": "antiferromagnetic"}, "notes_on_the_results": {"notes": ["It isn't an altermagnet, since a translation takes one spin's atoms to the other's, which makes the two spins' bands the same at every k-point. None of the orders that were searched is one."]}}